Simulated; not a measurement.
{"formula": "RbNaCdCl4", "space_group": "P2_1/m", "property": "effective masses", "method": {"name": "r²SCAN+rVV10 without spin–orbit coupling or phonons, as the bare bands' conductivity masses, averaged over each edge's carriers at 300 K", "program": "The DFT code and BoltzTraP2 26.3.1", "known_error": "In our tests against HSE06 with spin–orbit coupling, r²SCAN's mean masses were 8% off for the electrons of 12 semiconductors and 13% off for the holes of nine, which were mostly too light."}, "notes": ["A carrier's mass is the harmonic mean over directions.", "The distance to the next band is the least at one k-point, among the states within 0.1 eV of the edge.", "Values are capped at 50 mₑ. A heavier mass is only rough, and the interpolation's noise can make it far too light.", "Coordinates of k are in the reciprocal axes of the conventional cell.", "The remaining notes are on the crystal's structure and ground state.", "The gap of a halide in r²SCAN+rVV10 is typically 25 to 35% too narrow, by our tests."], "structure": {"cell": {"a": 6.907, "b": 6.975, "c": 8.7, "beta": 106.44}, "sites": [["Rb", "2e", 0.228, 0.25, 0.0462], ["Na", "2e", 0.2011, 0.25, 0.5496], ["Cd", "2e", 0.7528, 0.25, 0.6623], ["Cl", "2e", 0.5027, 0.25, 0.4022], ["Cl", "2e", 0.5839, 0.25, 0.8746], ["Cl", "4f", -0.0138, 0.4931, 0.2857]], "relaxed_in": "r²SCAN+rVV10", "starting_structure": "a calculated one from the Alexandria database"}, "values": {"electron_mass_mₑ": 0.51, "electron_masses_by_direction_mₑ": {"along b": 0.49, "at 6° from [101]": 0.52, "at 8° from [10−1]": 0.53}, "electron_density_of_states_mass_mₑ": 0.5, "effective_density_of_conduction_states_at_300_K_per_cm3": 8.8e+18, "conduction_bottom_at": "Γ", "distance_to_the_next_conduction_band_eV": 1.19, "hole_mass_mₑ": 1.6, "hole_masses_by_direction_mₑ": {"along b": 0.55, "at 10° from [101]": 41, "at 4° from [10−1]": "over 50"}, "hole_density_of_states_mass_mₑ": 6.5, "effective_density_of_valence_states_at_300_K_per_cm3": 4.2e+20, "valence_top_at": "near k = (0.2, 0, −0.33)", "distance_to_the_next_valence_band_eV": 0.0}, "ground_state": {"method": "r²SCAN+rVV10", "program": "dft", "energy_above_hull_meV_per_atom": 95, "magnetic_order": "none"}, "notes_on_the_results": {"notes": ["Holes, whose edge lies at a point near k = (0.2, 0, −0.33): 0.55 mₑ along b, 40.8 at 10° from [101] and 59 at 4° from [10−1], with a harmonic mean of 1.60. Their density-of-states mass, with all bands and valleys, is 6.52 mₑ. At the edge's own wavevector, the next band lies 0.09 eV lower. Among the states within 0.1 eV of the edge, that vertical distance falls to zero."]}, "run_times": {"this_property": ["r²SCAN+rVV10 single point with band energies, 5 runs (14 atoms, 24 k-points): from 9 s (bands at 42 k-points) to 27 s (bands at 320 k-points) on 16 vCPUs (Intel Xeon), summing to 90 s.", "r²SCAN+rVV10 single point with band energies, 2 runs (14 atoms, 24 k-points): 11 s (bands at 1 k-point) and 14 s (bands at 5 k-points) on 4 vCPUs (Intel Xeon).", "BoltzTraP2, band interpolation and Boltzmann transport (14 atoms, 6 bands, 464 irreducible k-points): 19 s on 4 vCPUs (AMD EPYC).", "Together these used 27 vCPU-minutes."]}}